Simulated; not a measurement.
{"material": "Fm-3m ZrO₂(111) on monolayer ZrS₂", "what": "A dielectric film's permittivity, and the inverse capacitance of its ideal interface, calculated in r²SCAN+rVV10", "check_against_measurements": "The interface capacitance from this method failed its check against measurements, so it is only an ideal, abrupt interface's and shouldn't be taken for a real device's. On six measured capacitors it did worse than guessing, being about 60 m²/F too low for two of amorphous Al₂O₃, for which sapphire stood in, and from 7 too low to 9 too high for the others. The permittivities were far better than guessing, but also missed the bars that were set beforehand: the static one through a few crystals with soft modes, and the electronic one narrowly.", "cell": {"method": "Both lattices are from r²SCAN+rVV10 in VASP, and the channel is strained to fit the film. This is the pair's smallest fit, whose faces needn't be those that would grow. The learned potential PET-MAD, with D3's dispersion, relaxed 32 placings and chose the endings and how the two lie, on a thicker channel that was then cut to one layer. r²SCAN+rVV10 in our DFT code then relaxed the stack to 0.01 eV/Å, within any symmetry that it nearly had, and with the channel's furthest plane of atoms held where that potential left it. The DFT runs have no spin. It wasn't searched for unstable modes, and nothing tests whether the two would react.", "film": {"bulk_lattice_lengths_A": [5.081, 5.081, 5.081], "atoms": 24, "thickness_between_outer_atoms_A": 22.0, "plane_at_the_interface_before_relaxing": "1 O"}, "channel": {"bulk_lattice_lengths_A": [3.678, 3.678, 5.856], "atoms": 3, "thickness_between_outer_atoms_A": 3.0, "plane_at_the_interface_before_relaxing": "1 S", "strain_in_the_plane": "−2.3% and −2.3%"}, "shortest_distance_across": "3.29 Å, from the channel's S to the film's O"}, "warnings": ["The film meets the channel with a bare cut of its crystal, whose atoms lack neighbours. A real, passivated face may lie further off, and each Å of vacuum adds 11.3 m²/F."], "definitions": "The permittivity is along the film's normal. For a film of thickness t, 1/C per area is t/(ε ε₀) plus this one interface's inverse capacitance, and a capacitor's other interface adds its own. t counts from where the film would begin if all its atoms had the density of its middle, and each Å by which that plane is moved into the film adds 11.29/ε m²/F. A negative value only means that the film acts thinner than t. The added oxide thickness is the same quantity in Å of SiO₂. The channel's quantum capacitance is left out, and is a further term in series, which can be far larger. Here t counts from 1.82 Å above the channel's highest atom. Our DFT code's own output counts t from the input's dielectric_boundary, midway between the two sides, so it prints another value.", "with_relaxed_ions": {"method": "r²SCAN+rVV10, on 8×8 k-points with 0.026 eV of Fermi–Dirac smearing. A charged sheet over the film draws in 3×10¹² electrons per cm², and the values come from a straight line through the potential's change in the film. The ions relax in its field, at 0 K, with the film free along its normal and in shear but clamped in its plane. Constant forces cancel those that the first relaxation left.", "program": "Our DFT code (PAW, 500 eV)", "known_error": "The permittivity was a median of 4% from measurements at room temperature, on 39 crystals, but four of the five measured above 30 came out 18 to 110% too high. The inverse capacitance failed its check, and in trials on about 40 stacks a thicker film, a tighter relaxation or an electrode's finer k-mesh moved it by up to 0.8 m²/F, but for one that then fell into another structure.", "warnings": ["Some of these results are doubtful; see the notes after them."], "errors_from_the_lines_bend_and_any_leak_alone": {"permittivity": 0.3, "inverse_capacitance_m2_per_F": 0.03}, "static_permittivity": 37.4, "inverse_interface_capacitance_m2_per_F": 4.8, "added_oxide_thickness_A": 1.6, "notes_on_the_results": {"warnings": ["So high a permittivity rests on a soft mode, and is very sensitive to the lattice and the temperature."]}}, "with_frozen_ions": {"method": "r²SCAN+rVV10, on 8×8 k-points with 0.026 eV of Fermi–Dirac smearing. A charged sheet over the film draws in 3×10¹² electrons per cm², and the values come from a straight line through the potential's change in the film. The ions are frozen.", "program": "Our DFT code (PAW, 500 eV)", "known_error": "The permittivity was 5% too high on average, against 36 measured crystals. This inverse capacitance wasn't compared with measurements. A k-mesh twice as fine moved it by up to 0.3 m²/F on ten electrodes. VASP repeated it within 0.5 on five of the six stacks that had a value in both codes.", "errors_from_the_lines_bend_and_any_leak_alone": {"permittivity": 0.02, "inverse_capacitance_m2_per_F": 0.08}, "electronic_permittivity": 5.34, "inverse_interface_capacitance_m2_per_F": 6.3, "added_oxide_thickness_A": 2.2}, "bulk_crystal": {"method": "The dielectric response of the film's bulk crystal in r²SCAN+rVV10, along the film's normal, at 0 K and in a fixed cell", "program": "our DFT code", "known_error": "Against measurements, the electronic value was 5% too high on average (41 crystals). The static one was a median of 5% off (43), but up to 60% too high where a mode is soft, and over three times too high in rutile.", "pressure_at_this_lattice_GPa": -0.4, "static_permittivity": 37.8, "electronic_permittivity": 5.33}, "structure": {"about": "As relaxed above. The first 24 atoms are the film's.", "cell_in_the_plane_A": [[3.593, 0.0], [-1.796, 3.111]], "symbols": "O Zr O O Zr O O Zr O O Zr O O Zr O O Zr O O Zr O O Zr O S Zr S", "positions_A": "1.79 1.04 33.50; 0.00 2.07 32.71; -1.80 3.11 31.98; 0.00 2.07 30.57; 1.79 3.11 29.83; 1.79 1.04 29.10; 0.00 0.00 27.62; 1.79 1.04 26.89; 0.00 2.07 26.16; 1.79 1.04 24.69; 0.00 2.07 23.96; 0.00 0.00 23.23; 0.00 2.07 21.76; 0.00 0.00 21.03; 1.79 1.04 20.30; 0.00 0.00 18.83; 1.79 1.04 18.10; 0.00 2.07 17.37; 1.79 1.04 15.89; 0.00 2.07 15.16; 3.59 0.00 14.42; 0.00 2.07 13.01; 0.00 0.00 12.28; 1.79 1.04 11.51; 1.79 1.04 6.00; 0.00 2.07 7.48; 3.59 0.00 8.96"}, "run_times": ["structure search with the learned potential PET-MAD and D3 (30 atoms): 83 s on 16 vCPUs (AMD EPYC).", "r²SCAN+rVV10 relaxation of the stack in our DFT code (27 atoms): 29 s on 16 vCPUs (Intel Xeon).", "r²SCAN+rVV10 gating of the stack with frozen ions in our DFT code (27 atoms): 44 s on 16 vCPUs (AMD EPYC).", "r²SCAN+rVV10 gating of the stack with relaxed ions in our DFT code (27 atoms): 120 s on 16 vCPUs (AMD EPYC).", "r²SCAN+rVV10 dielectric response of the bulk crystal in our DFT code (3 atoms): 14 s on 16 vCPUs (AMD EPYC)."]}